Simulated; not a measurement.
{"formula": "FrLuO2", "space_group": "P6_3/mmc", "property": "electric field gradients and quadrupole couplings", "method": {"name": "r²SCAN", "program": "dft", "known_error": "In our tests on 74 crystals, 83 quadrupole couplings of various elements lay typically 10% from the measured ones, and within 25% four times in five, though small ones can be far off."}, "notes": ["The gradients are for atoms at rest. Vzz is the tensor's principal value of largest size. A coupling is the size of eQVzz/h, for the isotope's tabulated quadrupole moment Q (Stone, IAEA, INDC(NDS)-0833, 2021).", "Spin–orbit coupling is left out, which can move the gradients at and beside Lu. In our tests it moved some heavy elements' by next to nothing, and Bi's in Bi₂Se₃ by over half.", "We haven't compared a gradient at Fr with measurement, so the known error doesn't cover it.", "The remaining notes are on the crystal's structure and ground state.", "Nearly all the compounds of Fr from which the hull is built are copies of like elements' compounds, so a missing competing phase is likelier than usual.", "The gap in r²SCAN is typically 20 to 30% too narrow, by our tests."], "values": {"sites": {"Fr": {"Vzz_1e21_V_per_m2": -55.9, "asymmetry": 0.0}, "Lu": {"Vzz_1e21_V_per_m2": 24.3, "asymmetry": 0.0, "isotope": "175Lu", "quadrupole_coupling_size_MHz": 2052, "highest_NQR_line_MHz": 440}, "O": {"Vzz_1e21_V_per_m2": -0.58, "asymmetry": 0.0, "Vzz_axis": "along c", "isotope": "17O", "quadrupole_coupling_size_MHz": 0.356, "highest_NQR_line_MHz": 0.107}}}, "structure": {"cell": {"a": 3.509, "c": 13.84}, "sites": [["Fr", "2c", "1/3", "2/3", 0.25], ["Lu", "2a", 0, 0, 0], ["O", "4f", "1/3", "2/3", 0.5786]], "relaxed_in": "r²SCAN", "starting_structure": "a guess, made by putting other elements into another crystal's structure, with its cell estimated from like compounds, by learned potentials and a fit to DFT's volumes"}, "ground_state": {"method": "r²SCAN", "program": "dft", "energy_above_hull_meV_per_atom": 63, "magnetic_order": "none"}, "notes_on_the_results": {"notes": ["By Löwdin's projections, O's p orbital along the axis of Vzz holds 1.73 electrons, and the two across it 1.70 each on average. These counts move charge from anions to cations, so they compare only between sites with like neighbours, and to about 0.03 electron. In our tests an imbalance of under 0.2 electron followed the gradient poorly.", "The remaining notes are on the crystal's structure and ground state.", "An estimate puts this formula's other structure higher. It rests on a stored DFT result in the DFT code's r²SCAN."]}, "run_times": {"this_property": ["r²SCAN single point with electric field gradients (8 atoms, 363 k-points): 11 s on 4 vCPUs (Intel Xeon).", "r²SCAN single point (8 atoms, 363 k-points): 13 s on 4 vCPUs (Intel Xeon).", "Together these used 96 vCPU-seconds."]}}